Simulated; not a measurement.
{"material": "amorphous Si₆₅Ge₂₆P₉ oxide", "family": "silicate glasses and oxynitrides", "design": {"base": "Si", "second": "Ge", "second_percent": 26, "third": "P", "third_percent": 9, "fourth": null, "fourth_percent": 0, "nitrogen": 0}, "nominal_atomic_percent": {"Ge": 8.54, "O": 67.16, "P": 2.96, "Si": 21.35}, "method": "One cell of this glass, which learned potentials quenched from the melt and DFT then relaxed. One cell's values scatter about the glass's. Springs kept the hot anions from pairing. So fast a quench leaves more disorder than a real glass has, and the composition may really crystallise or unmix. VASP then calculated the cells in r²SCAN+rVV10 at one k-point, without spin. A cell counts as relaxed if no force is over 0.15 eV/Å. A learned potential proposes how the ions follow a strain or a field, and directions in which it slides are pinned. That can leave one cell's modulus a fifth too high. The moduli are Voigt's averages, an upper bound. Neighbours are counted within 1.32 times the cation's usual distance to its three nearest anions, and their means are over the cations. The mean bond length averages each kind of bond's median. The formation energy is from the elements' crystals and molecules, whose runs had their own cutoff and k-meshes, with no correction. The electrons' responses are plain r²SCAN's. The spectrum is of independent electrons on a finer mesh, with the empty bands raised by HSE06's shift. Tauc's line is fitted where α is 30,000 to 100,000 per cm, and no gap is given where it ends well below the cells' lowest transitions. The index is at 633 nm, from ε∞ in a finite field, with that spectrum's dispersion.", "check_against_measurements": {"summary": "Against measurements on dense films and bulk glasses of oxides and oxynitrides, this method's mean error, and its root-mean-square error in a change, were: density 1% low and 5% (45 cases); Young's modulus 18% low and 21% (29 cases); index 1% high and 3% (34 cases); dielectric constant κ 3% low and 37% (76 cases); Tauc gap 13% low and 23% (31 cases, and 1 with no value). Over amorphous materials of all sorts, they were 1% high and 2% for 50 bond lengths, and 1% high and 13% for 53 coordination numbers. No formation energy or thermal conductivity was compared.", "properties": {"density": {"bar": "met", "least_change_taken_as_resolved": "12%"}, "Young's modulus": {"bar": "missed, with an error in a change of 21% (23% among films), against a bar of 11% and 64% for predicting no change", "least_change_taken_as_resolved": "26%"}, "refractive index": {"bar": "missed, with an error in a change of 4.1% among films, against a bar of 3.5% and 19% for predicting no change", "least_change_taken_as_resolved": "7%"}, "dielectric constant κ": {"bar": "missed, with an error in a change of 37% (45% among films), against a bar of 15% and 90% for predicting no change", "least_change_taken_as_resolved": "57%"}, "Tauc gap": {"bar": "missed, with an error in a change of 23%, against a bar of 9% and 39% for predicting no change", "least_change_taken_as_resolved": "26%"}, "mean bond length": {"bar": "missed, with an error in a change of 2.7% among films, against a bar of 2% and 22% for predicting no change", "least_change_taken_as_resolved": "4%"}, "mean coordination number": {"bar": "missed, with an error in a change of 13% (15% among films), against a bar of 10% and 69% for predicting no change", "least_change_taken_as_resolved": "17%"}}}, "atoms_in_the_cell": {"Ge": 9, "O": 65, "P": 2, "Si": 21}, "density_g_per_cm3": 2.604, "youngs_modulus_gpa": 60.627, "mean_coordination": 4.031, "mean_bond_length_angstrom": 1.653, "formation_energy_ev_per_atom": -2.539, "static_dielectric_constant": 4.18, "refractive_index": 1.501, "tauc_gap_ev": 5.881, "bulk_modulus_gpa": 37.968, "shear_modulus_gpa": 24.568, "electronic_dielectric_constant": 2.226, "hse06_gap_between_levels_at_gamma_ev": 5.346, "failures": [], "structure_from_the_learned_potential": {"cubic_cell_side_angstrom": 11.467, "positions_angstrom": {"Ge": [[6.993, 8.187, 9.263], [10.218, 5.083, 8.467], [4.968, 0.189, 10.956], [5.189, 5.8, 6.203], [4.688, 8.707, 7.195], [11.202, 0.231, 5.689], [9.05, 4.491, 11.423], [9.656, 9.09, 10.541], [0.177, 11.159, 0.4]], "O": [[4.543, 4.182, 5.766], [1.403, 0.584, 11.019], [0.599, 3.048, 10.809], [1.013, 10.824, 6.396], [3.787, 0.405, 9.687], [10.558, 10.855, 4.314], [4.154, 1.433, 3.415], [7.518, 10.023, 4.271], [6.131, 5.527, 7.667], [9.647, 10.78, 8.5], [1.032, 4.632, 1.314], [6.97, 3.338, 6.428], [6.578, 3.309, 9.035], [8.402, 2.919, 10.897], [10.159, 10.714, 11.057], [6.519, 9.467, 1.955], [9.643, 1.685, 3.62], [6.522, 0.497, 2.746], [6.403, 5.472, 4.892], [8.277, 1.42, 8.658], [0.267, 1.77, 5.039], [8.052, 10.536, 6.739], [2.201, 7.073, 3.369], [4.641, 3.367, 1.648], [11.441, 3.815, 8.317], [8.659, 4.551, 7.977], [9.926, 3.64, 5.239], [6.031, 0.436, 5.309], [9.916, 4.202, 1.423], [7.853, 9.141, 10.523], [5.108, 9.952, 11.286], [8.843, 10.912, 2.255], [1.576, 10.565, 8.923], [6.25, 2.777, 4.019], [2.25, 2.331, 1.542], [10.788, 6.342, 7.441], [1.082, 9.738, 0.737], [4.291, 0.823, 0.927], [4.186, 7.17, 6.47], [1.673, 7.316, 0.858], [1.004, 8.389, 7.514], [11.196, 5.874, 3.188], [10.655, 1.472, 9.242], [5.923, 7.487, 0.443], [5.319, 8.605, 8.836], [3.766, 5.848, 1.607], [7.77, 8.313, 7.732], [0.025, 8.338, 2.676], [5.415, 5.028, 11.184], [10.541, 8.031, 0.196], [5.724, 9.413, 6.031], [11.215, 0.501, 1.883], [0.326, 7.387, 5.219], [10.045, 5.3, 10.218], [7.811, 5.53, 0.604], [7.102, 6.544, 9.814], [3.004, 4.076, 11.203], [10.08, 8.846, 6.472], [6.444, 1.049, 10.524], [10.042, 1.052, 6.831], [9.911, 8.53, 8.931], [3.273, 9.703, 7.16], [0.033, 3.296, 3.246], [3.966, 8.458, 1.792], [1.722, 1.779, 8.762]], "P": [[10.62, 2.697, 4.377], [9.632, 0.809, 8.296]], "Si": [[11.234, 7.709, 6.704], [3.807, 1.989, 1.916], [11.222, 4.57, 2.277], [2.927, 7.188, 1.906], [7.38, 2.192, 9.86], [9.034, 9.377, 7.613], [0.42, 2.604, 9.264], [7.101, 4.222, 7.778], [6.557, 6.158, 11.277], [4.218, 4.604, 0.688], [1.703, 3.445, 0.464], [10.061, 0.218, 2.981], [6.085, 3.861, 5.17], [6.853, 10.496, 5.665], [0.585, 7.169, 3.664], [7.339, 10.567, 2.778], [2.173, 0.435, 9.599], [0.408, 8.319, 1.088], [5.712, 1.25, 3.927], [5.35, 8.876, 1.021], [1.71, 9.826, 7.491]]}}, "structure_relaxed_by_dft": {"cubic_cell_side_angstrom": 11.436, "positions_angstrom": {"Ge": [[6.983, 8.147, 9.236], [10.178, 5.086, 8.452], [4.952, 0.183, 10.93], [5.163, 5.786, 6.172], [4.676, 8.68, 7.181], [11.172, 0.218, 5.676], [9.028, 4.471, 11.404], [9.625, 9.08, 10.515], [0.19, 11.144, 0.392]], "O": [[4.525, 4.172, 5.717], [1.423, 0.607, 10.998], [0.568, 3.04, 10.792], [1.032, 10.795, 6.369], [3.786, 0.413, 9.648], [10.534, 10.819, 4.291], [4.139, 1.42, 3.419], [7.506, 9.993, 4.259], [6.093, 5.524, 7.648], [9.614, 10.747, 8.494], [1.036, 4.626, 1.326], [6.944, 3.336, 6.411], [6.543, 3.299, 9.02], [8.395, 2.901, 10.863], [10.133, 10.707, 11.025], [6.511, 9.428, 1.939], [9.619, 1.685, 3.621], [6.504, 0.487, 2.731], [6.393, 5.476, 4.868], [8.249, 1.414, 8.631], [0.266, 1.767, 5.04], [8.025, 10.516, 6.736], [2.2, 7.035, 3.355], [4.633, 3.331, 1.627], [11.399, 3.819, 8.295], [8.621, 4.539, 7.981], [9.884, 3.625, 5.251], [6.025, 0.442, 5.297], [9.896, 4.172, 1.43], [7.822, 9.126, 10.492], [5.09, 9.914, 11.243], [8.827, 10.883, 2.234], [1.551, 10.556, 8.907], [6.247, 2.773, 3.99], [2.229, 2.321, 1.551], [10.74, 6.336, 7.41], [1.096, 9.716, 0.711], [4.254, 0.787, 0.935], [4.158, 7.158, 6.437], [1.668, 7.286, 0.843], [1.009, 8.366, 7.517], [11.151, 5.884, 3.177], [10.621, 1.468, 9.216], [5.908, 7.461, 0.406], [5.302, 8.557, 8.822], [3.761, 5.812, 1.585], [7.749, 8.277, 7.696], [0.048, 8.345, 2.669], [5.405, 4.995, 11.13], [10.503, 8.022, 0.207], [5.705, 9.388, 6.009], [11.199, 0.516, 1.878], [0.347, 7.385, 5.212], [10.019, 5.298, 10.206], [7.783, 5.499, 0.628], [7.128, 6.502, 9.785], [2.989, 4.039, 11.158], [10.071, 8.854, 6.454], [6.431, 1.041, 10.511], [10.008, 1.037, 6.816], [9.882, 8.496, 8.909], [3.275, 9.692, 7.166], [0.032, 3.306, 3.271], [3.959, 8.421, 1.782], [1.717, 1.796, 8.734]], "P": [[10.59, 2.694, 4.389], [9.6, 0.801, 8.277]], "Si": [[11.21, 7.702, 6.69], [3.783, 1.967, 1.919], [11.192, 4.567, 2.286], [2.923, 7.151, 1.891], [7.359, 2.183, 9.836], [9.01, 9.353, 7.595], [0.408, 2.607, 9.24], [7.063, 4.216, 7.767], [6.547, 6.124, 11.239], [4.21, 4.568, 0.665], [1.684, 3.43, 0.469], [10.039, 0.224, 2.967], [6.078, 3.86, 5.138], [6.838, 10.471, 5.65], [0.587, 7.165, 3.657], [7.328, 10.528, 2.761], [2.173, 0.454, 9.568], [0.415, 8.303, 1.077], [5.702, 1.249, 3.913], [5.338, 8.839, 1.007], [1.708, 9.806, 7.483]]}}, "run_times": ["melt and quench on the learned potential PET-MAD-S 1.6 (with VASP's single points, to correct its pressure), 6 runs (97 to 101 atoms): 6,385 to 9,418 s each on 4 vCPUs (AMD EPYC).", "r²SCAN+rVV10 relaxation in VASP, 6 runs (97 to 101 atoms): 367 to 2,192 s each on 16 vCPUs (AMD EPYC, Intel Xeon).", "r²SCAN response to a field in VASP, 4 runs (97 to 101 atoms): 1,136 to 2,696 s each on 16 vCPUs (AMD EPYC, Intel Xeon).", "r²SCAN response to a field in VASP (again, by damped steps, as the Born charges had missed their sum rule), 2 runs (97 to 100 atoms): 1,419 to 2,078 s each on 16 vCPUs (AMD EPYC, Intel Xeon).", "r²SCAN+rVV10 force constants in VASP, 4 runs (97 to 101 atoms): 908 to 1,862 s each on 16 vCPUs (AMD EPYC, Intel Xeon).", "r²SCAN+rVV10 elastic constants in VASP, 6 runs (97 to 101 atoms): 1,171 to 2,828 s each on 16 vCPUs (AMD EPYC).", "HSE06 levels in VASP, 4 runs (97 to 101 atoms): 108 to 306 s each on 16 vCPUs (AMD EPYC).", "r²SCAN optical spectrum in VASP, 4 runs (97 to 101 atoms): 426 to 684 s each on 16 vCPUs (AMD EPYC)."]}